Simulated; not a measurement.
{"formula": "KZnF3", "space_group": "Pm-3m", "property": "the elastic constants, and the bulk, shear and Young's moduli", "method": {"name": "small strains, starting from the crystal as relaxed in MS2", "program": "VASP 6.6.1", "run_in": "MS2", "as_run": ["VASP strained the relaxed crystal, in MS2."], "in_general": "The cell is strained slightly along each independent direction, its atoms are relaxed, and the elastic constants are read from the stresses, in the ground state's own method and magnetic order. The moduli are Hill's means for a dense polycrystal at 0 K. They say how a perfect crystal gives at first, and nothing of when it yields or breaks. Our DFT code, VASP or ABINIT gives the forces and stresses, and our own scripts fit the constants to them. Outside our DFT code they also relax the atoms, and they correct VASP's stress for its cutoff."}, "notes": ["VASP strained the relaxed crystal, in MS2."], "structure": {"cell": {"a": 4.047}, "sites": [["K", "1a", 0, 0, 0], ["Zn", "1b", 0.5, 0.5, 0.5], ["F", "3c", 0, 0.5, 0.5]], "relaxed_in": "MS2", "starting_structure": "a measured one from the Crystallography Open Database"}, "values": {"bulk_modulus_in_GPa": 82, "shear_modulus_in_GPa": 38, "Young's_modulus_in_GPa": 99}, "notes_on_the_results": {"notes": ["Elastic constants in GPa (atoms relaxed under strains of about 1%): C₁₁ = 139, C₁₂ = 54.3, C₄₄ = 35.7.", "A polycrystal, by Hill's mean: bulk modulus 82.4 GPa, shear modulus 38.2 GPa, Young's modulus 99.2 GPa, Poisson's ratio 0.30."]}, "run_times": {"this_calculation": ["The learned potential PET-OMat, finite-difference Hessian to precondition DFT's relaxation, 2 runs (5 atoms): 1 s each on 4 vCPUs (AMD EPYC).", "VASP, MS2 relaxation in a fixed cell for the elastic constants, 2 runs (5 atoms, 256 k-points, 1 step): 2.2 to 2.6 min each on 4 vCPUs (AMD EPYC).", "Together these used 19 vCPU-minutes."]}}